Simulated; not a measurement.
{"formula": "Y4Rh2Ga", "space_group": "R-3m", "property": "relaxed structure and formation energy", "method": {"name": "r²SCAN", "program": "dft", "known_error": "On alloys and other crystals with few anions or none in our tests, it missed measured formation enthalpies by 0.05 eV per atom and volumes by 1.5% on average. Its competing phases and elements may have used any of our builds. Put on one zero, their energies agreed within 0.13 meV per atom in nine of ten, but about one magnetic run in fifty ended in another state."}, "notes": ["A learned potential took the relaxation's first steps, and DFT finished it. No distortion of lower symmetry was looked for, except any that an order of spins or orbitals brings, so the crystal may be unstable against one.", "The hull is built from a list of measured and predicted phases of these elements, in the same method. Most of those were relaxed by a learned potential and then loosely by DFT, which in a few left the potential's cell as it was.", "In our tests the cohesive energies of 22 transition metals missed by 0.4 eV per atom on average, and a compound carries its elements' errors in proportion.", "The states at the Fermi level are averaged over about 0.1 eV.", "A label such as Y1 counts that element's sites, in the structure's order.", "The formation energy is relative to hcp Y (ferromagnetic in r²SCAN, unlike the real metal; the moments lower that metal by about 40 meV per Y atom), fcc Rh and α-Ga.", "Our list of phases has no other structure of this formula, so none was compared."], "values": {"formation_energy_eV_per_atom": -0.679, "energy_above_hull_meV_per_atom": 85, "cohesive_energy_eV_per_atom": 4.99, "band_gap_eV": 0.0, "states_at_fermi_level_per_eV_per_atom": 0.56, "unenhanced_sommerfeld_coefficient_mJ_per_K2_per_mol_of_atoms": 1.32, "density_g_per_cm3": 6.42, "volume_Å3_per_atom": 23.32, "magnetic_order": "none", "dimensions_of_bonding": 3, "is_polar": false, "nearest_neighbours_Å": {"Y–Rh": 2.93, "Y–Ga": 3.03}, "neighbours": {"Y1": "4 Rh (1 at 2.93 and 3 at 3.03 Å), 1 Ga at 3.04 Å and 6 Y (3 at 3.36 and 3 at 3.42 Å)", "Y2": "4 Rh (3 at 2.94 and 1 at 3.04 Å), 3 Ga at 3.03 Å and 6 Y (3 at 3.42 and 3 at 3.58 Å)", "Rh": "8 Y at 2.93 to 3.04 Å and 3 Ga at 3.42 Å", "Ga": "8 Y (6 at 3.03 and 2 at 3.04 Å) and 6 Rh at 3.42 Å"}, "lowest_mixture_of_other_formulas": [{"formula": "Y5Rh3", "space_group": "P4/ncc", "share_of_atoms": 0.571, "formation_energy_eV_per_atom": -0.737, "structure_is_by_analogy": true}, {"formula": "YGa", "space_group": "Cmcm", "share_of_atoms": 0.286, "formation_energy_eV_per_atom": -0.764, "structure_is_from": "the Materials Project"}, {"formula": "YRh", "space_group": "Pm-3m", "share_of_atoms": 0.143, "formation_energy_eV_per_atom": -0.874, "structure_is_from": "the Materials Project"}], "energy_above_that_mixture_meV_per_atom": 85}, "structure": {"cell": {"a": 4.882, "c": 23.723}, "sites": [["Y", "6c", 0, 0, 0.1282], ["Y", "6c", 0, 0, 0.3798], ["Rh", "6c", 0, 0, 0.2516], ["Ga", "3a", 0, 0, 0]], "relaxed_in": "r²SCAN", "before_relaxation": {"source": "a calculated one from the Alexandria database", "space_group": "R-3m", "cell": {"a": 4.905, "c": 23.841}, "sites": [["Y", "6c", 0, 0, 0.1283], ["Y", "6c", 0, 0, 0.3798], ["Rh", "6c", 0, 0, 0.2517], ["Ga", "3a", 0, 0, 0]]}}, "notes_on_the_results": {"notes": ["No lower state came from starting with parallel spins."]}, "run_times": {"relaxation_and_ground_state": ["The learned potential PET-MAD, first guess at the structure, which DFT may not use (7 atoms): 11 s on 4 vCPUs (AMD EPYC).", "r²SCAN single point, 5 runs (7 atoms): from 9 s (196 k-points, light settings) to 23 s (500 k-points) on 4 vCPUs (Intel Xeon), summing to 84 s.", "r²SCAN relaxation (7 atoms, 256 k-points, 6 steps): 32 s on 4 vCPUs (Intel Xeon).", "r²SCAN relaxation (7 atoms, 500 k-points, 6 steps): 13 s on 16 vCPUs (Intel Xeon).", "r²SCAN single point with band energies (7 atoms, 256 k-points, bands at 154 k-points): 21 s on 4 vCPUs (Intel Xeon).", "Together these used 13 vCPU-minutes."]}}